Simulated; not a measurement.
{"formula": "Cs5AtBr4", "space_group": "Immm", "property": "refractive index and optical absorption", "method": {"name": "r²SCAN+rVV10 by independent particles, moved to HSE06's gap, without excitons, local fields, phonons or spin–orbit coupling", "program": "dft", "known_error": "In our tests on 54 crystals with direct gaps over 1.2 eV, it missed the refractive index measured below the gap by 3% on average, while Abbe numbers were about a quarter too high, and absorption near the edge was often only half the measured."}, "notes": ["If p, d or f levels of At form a band edge, spin–orbit coupling mixes them, which can shrink the spread between polarisations.", "The onsets rest on HSE06's gap, which is too narrow in such halides, and leave out excitons, which lower a real edge and so take back part of that error. In our tests on five, that gap lay from 1.5 eV under the measured edge of absorption to 0.3 above it.", "The remaining notes are on the crystal's structure and ground state.", "Nearly all the compounds of At from which the hull is built are copies of like elements' compounds, so a missing competing phase is likelier than usual.", "Spin–orbit coupling, left out unless a result names it, is strong in At. In our r²SCAN tests it raised four astatides' formation energies by 0.2 eV per At atom, lowered KAtF₄'s by as much, and narrowed the astatides' gaps by up to 0.9 eV.", "The gap in r²SCAN+rVV10 is typically 20 to 30% too narrow, by our tests.", "With spin–orbit coupling a gap in r²SCAN+rVV10 is usually too narrow, so it needn't be nearer the real one than the gap without."], "caution": "Some of these results are doubtful; see the notes after them.", "structure": {"cell": {"a": 5.182, "b": 7.381, "c": 25.962}, "sites": [["Cs", "2a", 0, 0, 0], ["Cs", "4i", 0, 0, 0.1972], ["Cs", "4i", 0, 0, 0.3896], ["At", "2d", 0.5, 0, 0.5], ["Br", "4j", 0.5, 0, 0.1002], ["Br", "4j", 0.5, 0, 0.2942]], "relaxed_in": "r²SCAN+rVV10", "starting_structure": "a guess, made by putting other elements into another crystal's structure, with its cell estimated from like compounds, by learned potentials and a fit to DFT's volumes"}, "values": {"refractive_index_at_long_wavelengths": 1.66, "electronic_permittivity": 2.76, "refractive_index_at_589_nm": 1.69, "birefringence_at_long_wavelengths": 0.002, "birefringence_at_589_nm": 0.002, "abbe_number": 31, "onset_of_direct_absorption_at_1_per_μm_eV": 4.71, "onset_above_band_gap_eV": 0.2, "onset_of_direct_absorption_at_10_per_μm_eV": 5.5, "direct_absorption_at_589_nm_per_μm": 0, "efficiency_of_an_ideal_solar_cell_0.5_μm_thick_by_direct_absorption_percent": 0.0}, "ground_state": {"method": "r²SCAN+rVV10", "program": "dft", "energy_above_hull_meV_per_atom": 52, "magnetic_order": "none"}, "notes_on_the_results": {"notes": ["Every transition is moved up by 0.54 eV, which makes the least direct gap 4.56 eV, as in HSE06. The band gap in HSE06 is 4.51 eV, and without phonons nothing is absorbed between the two.", "The transition across r²SCAN+rVV10's least direct gap, at Γ, is allowed: its Kane energy 2|p|²/m is 1.53 eV, as a mean over polarisations (2.4 along a, 2.2 along b and 0.00 along c). That is summed over the 2 transitions within about 0.03 eV of the lowest.", "Some polarisation reaches 1 per μm at 4.63 eV, and at 4.90 eV all of them do, a spread of 0.28 eV. By axis, it is first reached at 4.64 eV along a, 4.63 eV along b and 4.90 eV along c.", "Up to 12 eV, the mean ε₂, smoothed by 0.1 eV, has peaks of 2.9 at 7.9 eV, 3.0 at 8.9 eV and 2.8 at 9.8 eV.", "Spin–orbit coupling, which is left out, narrows the least direct gap by 0.78 eV, and may move the onsets by as much."]}, "run_times": {"this_property": ["HSE06 single point with band energies (10 atoms, 15 k-points, bands at 5 k-points): 35 s on 16 vCPUs (Intel Xeon).", "r²SCAN+rVV10 single point with independent-particle optics, 2 runs (10 atoms, 36 k-points): 51 s (1 k-point for the optics, 36 empty bands) and 7.4 min (81 empty bands, k·p interpolation between the k-points) on 4 vCPUs (Intel Xeon).", "Together these used 42 vCPU-minutes."]}}